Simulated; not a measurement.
{"formula": "Bi2Ge3Te6", "space_group": "R3m", "property": "band gap", "method": {"name": "HSE06, without phonons or spin–orbit coupling, but for the values that name the coupling", "program": "dft", "known_error": "In our tests HSE06 closed several narrow gaps, of up to 0.3 eV, and an optical one of 0.75 eV. A zero can also be false where the real crystal has a lower symmetry."}, "notes": ["The calculation keeps the crystal's symmetry, so it could miss a gap that needs orbitals or charges to order, or atoms to pair.", "The remaining notes are on the crystal's structure and ground state.", "A real form can lie above another if it is made at high pressure or temperature. DFT can also misrank two forms, as r²SCAN puts rutile above anatase, and hcp Co above bcc."], "caution": "The crystal's structure or ground state is in some doubt; see the notes after the results.", "values": {"band_gap_eV": 0.0, "band_gap_with_spin_orbit_eV": 0.0}, "measured": ["Measured on Ge3Bi2Te6 (R-3m): band gap 0.24 eV (0 K, intrinsic conductivity against temperature).", "Measured on Ge3Bi2Te6 (R-3m): band gap 0.24 eV (0 K)."], "structure": {"cell": {"a": 4.242, "c": 64.659}, "sites": [["Bi", "3a", 0, 0, 0], ["Bi", "3a", 0, 0, 0.2679], ["Ge", "3a", 0, 0, 0.4504], ["Ge", "3a", 0, 0, 0.5398], ["Ge", "3a", 0, 0, 0.7281], ["Te", "3a", 0, 0, 0.0831], ["Te", "3a", 0, 0, 0.185], ["Te", "3a", 0, 0, 0.3615], ["Te", "3a", 0, 0, 0.6343], ["Te", "3a", 0, 0, 0.8051], ["Te", "3a", 0, 0, 0.9067]], "relaxed_in": "r²SCAN+rVV10", "starting_structure": "a calculated one from the Materials Project"}, "ground_state": {"method": "r²SCAN+rVV10", "program": "dft", "energy_above_hull_meV_per_atom": 58, "band_gap_eV": 0.0, "band_gap_with_spin_orbit_eV": 0.0, "magnetic_order": "none"}, "notes_on_the_results": {"notes": ["The valence and conduction bands overlap, by at least 0.07 eV.", "When HSE06 is made self-consistent with spin–orbit coupling, any gap is still under 0.05 eV.", "The remaining notes are on the crystal's structure and ground state.", "Another structure of this formula, one built by analogy with a form of Ge₃As₂Te₆, in space group R-3m, lies 15 meV per atom below the crystal.", "The ground state's bands, in r²SCAN+rVV10, touch or overlap only slightly, and that functional can close a real gap."]}, "run_times": {"this_property": ["HSE06 single point with band energies (11 atoms, 49 k-points, bands at 5 k-points): 2.2 min on 16 vCPUs (AMD EPYC).", "HSE06+SOC single point with band energies (11 atoms, 49 k-points, bands at 4 k-points): 11 min on 32 vCPUs (AMD EPYC).", "Together these used 6.3 vCPU-hours."]}}